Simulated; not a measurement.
{"formula": "FeO(OH)", "space_group": "Cmc2_1", "property": "infrared spectrum", "method": {"name": "r²SCAN+U+rVV10 (U = 2.5 eV on Fe), from the harmonic vibrations at Γ and the Born charges, with those charges from Berry phases, and with the electronic permittivity in HSE06", "program": "dft", "known_error": "In our tests of r²SCAN on 200 measured infrared and Raman lines of 41 crystals, half of the frequencies were within 1.6% and nine in ten within 7%, soft ones worst, but no intensity was compared with a measurement; none of those tests was on a magnet."}, "notes": ["In our tests HSE06's electronic permittivity was 5% below the measured one in MnO, and 7 to 25% below PBEsol+U's in four oxides.", "By symmetry, the optical modes are 4A2, seen in Raman spectra alone; and 7A1 + 3B1 + 7B2, seen in both Raman and infrared spectra.", "Only a few kinds of bond are examined in naming a mode's motion, so it may also stretch others.", "The magnetic order has less symmetry than the atoms, and the modes are averaged over its domains, so any splitting that it causes is left out.", "The lines are at their harmonic, transverse frequencies. Stability away from Γ wasn't calculated. Intensities are areas, averaged over directions and for a mole of the formula as it's written. A relative one has the largest as 100, and is null where symmetry forbids the line. Brackets give the direction of the field that is absorbed. Only the main shares of the kinetic energy are given.", "Harmonic stretches of bonds to H lie several per cent above the real ones.", "The remaining notes are on the crystal's structure and ground state.", "A real form can lie above another if it is made at high pressure or temperature. DFT can also misrank two forms, as r²SCAN puts rutile above anatase, and hcp Co above bcc.", "In our tests on oxides, the gap in r²SCAN with a U missed measured ones by 0.5 eV on average, and was about as often too wide as too narrow.", "r²SCAN+U+rVV10 can choose the wrong magnetic order, or give one to a crystal that really has none."], "caution": "The crystal's structure or ground state is in some doubt; see the notes after the results.", "structure": {"cell": {"a": 3.063, "b": 12.39, "c": 3.882}, "sites": [["Fe", "4a", 0, 0.1765, 0], ["O", "4a", 0, 0.2093, 0.4994], ["O", "4a", 0, 0.429, 0.5034], ["H", "4a", 0, 0.4821, 0.3098]], "relaxed_in": "r²SCAN+U+rVV10 (U = 2.5 eV on Fe)", "starting_structure": "a measured one from the Crystallography Open Database"}, "values": {"infrared_active_lines": 17, "strongest_line_cm-1": 3131, "its_intensity_km_per_mol": 2561, "total_intensity_km_per_mol": 6370, "highest_polar_longitudinal_frequency_cm-1": 3286, "lines": [{"frequency_cm-1": 147, "symmetry": "A2", "relative_intensity": null, "raman_active": true, "kinetic_energy": "Fe 79%, O 21%"}, {"frequency_cm-1": 211, "symmetry": "A1 (∥ c)", "relative_intensity": 3, "raman_active": true, "kinetic_energy": "O 72%, Fe 20%", "motion": "shifts OH groups"}, {"frequency_cm-1": 225, "symmetry": "B2 (∥ b)", "relative_intensity": 0, "raman_active": true, "kinetic_energy": "Fe 93%"}, {"frequency_cm-1": 256, "symmetry": "A1 (∥ c)", "relative_intensity": 0, "raman_active": true, "kinetic_energy": "Fe 76%, O 23%"}, {"frequency_cm-1": 266, "symmetry": "B1 (∥ a)", "relative_intensity": 17, "raman_active": true, "kinetic_energy": "O 82%, Fe 18%", "motion": "stretches Fe–O"}, {"frequency_cm-1": 327, "symmetry": "B2 (∥ b)", "relative_intensity": 15, "raman_active": true, "kinetic_energy": "O 80%, Fe 19%", "motion": "shifts OH groups"}, {"frequency_cm-1": 352, "symmetry": "B1 (∥ a)", "relative_intensity": 11, "raman_active": true, "kinetic_energy": "O 76%, Fe 19%", "motion": "shifts OH groups"}, {"frequency_cm-1": 353, "symmetry": "A2", "relative_intensity": null, "raman_active": true, "kinetic_energy": "O 82%, Fe 16%", "motion": "shifts OH groups"}, {"frequency_cm-1": 392, "symmetry": "A2", "relative_intensity": null, "raman_active": true, "kinetic_energy": "O 95%", "motion": "stretches Fe–O"}, {"frequency_cm-1": 393, "symmetry": "A1 (∥ c)", "relative_intensity": 0, "raman_active": true, "kinetic_energy": "O 93%", "motion": "stretches Fe–O"}, {"frequency_cm-1": 454, "symmetry": "A1 (∥ c)", "relative_intensity": 38, "raman_active": true, "kinetic_energy": "O 82%, Fe 17%", "motion": "stretches Fe–O"}, {"frequency_cm-1": 486, "symmetry": "B2 (∥ b)", "relative_intensity": 2, "raman_active": true, "kinetic_energy": "O 80%", "motion": "shifts OH groups"}, {"frequency_cm-1": 496, "symmetry": "B2 (∥ b)", "relative_intensity": 2, "raman_active": true, "kinetic_energy": "O 92%", "motion": "stretches Fe–O"}, {"frequency_cm-1": 544, "symmetry": "A1 (∥ c)", "relative_intensity": 1, "raman_active": true, "kinetic_energy": "O 79%, Fe 17%", "motion": "shifts OH groups"}, {"frequency_cm-1": 641, "symmetry": "B2 (∥ b)", "relative_intensity": 0, "raman_active": true, "kinetic_energy": "O 97%", "motion": "stretches Fe–O"}, {"frequency_cm-1": 790, "symmetry": "A1 (∥ c)", "relative_intensity": 2, "raman_active": true, "kinetic_energy": "H 93%", "motion": "turns OH groups"}, {"frequency_cm-1": 975, "symmetry": "A2", "relative_intensity": null, "raman_active": true, "kinetic_energy": "H 98%", "motion": "turns OH groups"}, {"frequency_cm-1": 1057, "symmetry": "B1 (∥ a)", "relative_intensity": 4, "raman_active": true, "kinetic_energy": "H 94%", "motion": "turns OH groups"}, {"frequency_cm-1": 1243, "symmetry": "B2 (∥ b)", "relative_intensity": 6, "raman_active": true, "kinetic_energy": "H 97%", "motion": "turns OH groups"}, {"frequency_cm-1": 2926, "symmetry": "A1 (∥ c)", "relative_intensity": 48, "raman_active": true, "kinetic_energy": "H 93%", "motion": "stretches O–H"}, {"frequency_cm-1": 3131, "symmetry": "B2 (∥ b)", "relative_intensity": 100, "raman_active": true, "kinetic_energy": "H 94%", "motion": "stretches O–H"}]}, "ground_state": {"method": "r²SCAN+U+rVV10", "program": "dft", "energy_above_hull_meV_per_atom": 31, "magnetic_order": "antiferromagnetic"}, "notes_on_the_results": {"notes": ["The Born charges, as means over directions and each element's atoms, are 3.50 for Fe, −2.16 for O and 0.82 for H. A line's dipole needn't follow from the mean Born charges, since their principal values run from 2.57 to 4.02 for Fe, from −3.47 to −1.34 for O and from 0.19 to 1.93 for H.", "The remaining notes are on the crystal's structure and ground state.", "An atom of Fe has a shortest bond of 1.98 Å, against 1.81 in the starting structure. So it may have ended in a higher spin state than the real crystal's, and then the structure, moments and gap aren't the real one's.", "The crystal lies 31 meV per atom above another structure of this formula, a measured one (COD 2211652) in space group Pnma."]}, "run_times": {"this_property": ["r²SCAN+U+rVV10 finite-difference Γ-point phonons with their ground state (16 atoms, 108 k-points, spin-polarised): 2.0 min on 16 vCPUs (AMD EPYC).", "r²SCAN+U+rVV10 single point with Berry-phase polarisation, 33 runs (16 atoms, 400 k-points, spin-polarised): 13 s to 2.2 min each on 16 vCPUs, summing to 25 min.", "HSE06 single point (16 atoms, 36 k-points, spin-polarised): 25 s on 16 vCPUs (Intel Xeon).", "HSE06 DFPT permittivity and Born charges with their ground state (16 atoms, 36 k-points, further k-points of its own for the field's response, spin-polarised): 6.1 min on 16 vCPUs (Intel Xeon).", "Together these used 8.9 vCPU-hours."]}}